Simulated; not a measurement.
{"formula": "Ca4SiSb", "space_group": "P4/mmm", "property": "Mössbauer parameters", "of": {"nucleus": "121Sb"}, "method": {"name": "r²SCAN", "program": "dft", "known_error": "In our tests its isomer shifts missed 16 measured ones by 0.5 mm/s on average, and its quadrupole couplings missed 83 measured ones of various elements, three of them Sb's, by 10% in the median."}, "notes": ["The parameters are for atoms at rest. Velocities are for the γ ray of 37.13 keV. The coupling is eQVzz, for the ground level's tabulated quadrupole moment Q of −543 mb (Stone, IAEA, INDC(NDS)-0833, 2021).", "The isomer shift is against InSb, from the density at the nucleus by a straight line that is fitted to the measured shifts of 16 sites. In our tests that line put InSb itself at +0.47 mm/s, and not at zero. How well it ranks similar crystals hasn't been tested.", "Spin–orbit coupling is left out, which can move the gradients at and beside Sb. In our tests it moved some heavy elements' by next to nothing, and Bi's in Bi₂Se₃ by over half."], "caution": "Some of these results are doubtful; see the notes after them.", "values": {"sites": {"Sb": {"isomer_shift_mm_per_s": 1.82, "quadrupole_coupling_mm_per_s": -0.15, "Vzz_1e21_V_per_m2": 0.35, "asymmetry": 0, "Vzz_axis": "along c"}}}, "structure": {"cell": {"a": 5.12, "c": 7.312}, "sites": [["Ca", "4i", 0, 0.5, 0.2323], ["Si", "1a", 0, 0, 0], ["Sb", "1d", 0.5, 0.5, 0.5]], "relaxed_in": "r²SCAN", "starting_structure": "a guess, made by putting other elements into a known structure and scaling its cell"}, "ground_state": {"method": "r²SCAN", "program": "dft", "energy_above_hull_meV_per_atom": 22, "magnetic_order": "none"}, "notes_on_the_results": {"notes": ["At Sb, a coarser mesh of k-points changes the quadrupole coupling by 0.01 mm/s.", "By Löwdin's projections, Sb's valence shell holds 1.57 s and 4.35 p electrons, of which the p orbital along the axis of Vzz holds 1.43 electrons, and the two across it 1.46 each on average. These counts move charge from anions to cations, so they compare only between sites with like neighbours, and to about 0.03 electron. In our tests an imbalance of under 0.2 electron followed the gradient poorly. In a few test crystals an s electron was worth about −19 mm/s of shift, and a p electron +1."]}, "run_times": {"this_property": ["r²SCAN single point with electric field gradients (6 atoms, 2,048 k-points): 9 s on 16 vCPUs (AMD EPYC).", "r²SCAN single point with electric field gradients (6 atoms, 972 k-points): 14 s on 4 vCPUs (AMD EPYC).", "r²SCAN single point (6 atoms, 490 k-points): 12 s on 4 vCPUs (AMD EPYC).", "Together these used 4.1 vCPU-minutes."]}}